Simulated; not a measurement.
{"formula": "Ba2Sn", "space_group": "Pnma", "property": "point defect", "of": {"defect": "Y on Ba's site", "site": ["Ba", "4c", 0.1533, 0.25, 0.5795]}, "method": {"name": "r²SCAN supercell at one k-point, searched from several starting structures in PBEsol, corrected for its size, and set against HSE06's band edges", "program": "VASP 6.6.1, with our DFT code for the band edges and the permittivity, and pydefect 0.10.1 for the correction"}, "notes": ["Only the nearest neighbours are listed, so longer bonds may be left out."], "caution": "Some of these results are doubtful; see the notes after them.", "values": {"host_band_gap_eV": 0.36, "stable_charges": [1, 0], "further_charges_may_be_stable": true, "transition_levels": [{"charges": "+1/0", "above_valence_band_eV": 0.36, "below_conduction_band_eV": 0.01, "kind": "shallow donor"}], "formation_energy_with_fermi_level_at_valence_band_top_eV": {"+1": -0.13, "0": 0.23}, "formation_energy_with_fermi_level_in_mid_gap_eV": 0.05, "growth_for_these_energies": {"favours_the_defect": "most", "chemical_potentials_from_elements_at_0_K_eV": {"Y": 0.0, "Ba": 0.0}, "in_equilibrium_with": ["elemental Ba", "solid Y₅Sn₃ from the Materials Project"]}}, "structure": {"cell": {"a": 8.816, "b": 5.672, "c": 10.656}, "sites": [["Ba", "4c", 0.0202, 0.25, 0.178], ["Ba", "4c", 0.1533, 0.25, 0.5795], ["Sn", "4c", 0.2491, 0.25, 0.8975]], "relaxed_in": "r²SCAN", "starting_structure": "a calculated one from the Materials Project"}, "ground_state": {"method": "r²SCAN", "program": "our DFT code", "energy_above_hull_meV_per_atom": 0, "magnetic_order": "none"}, "notes_on_the_results": {"notes": ["Charges from +1 to −1 were calculated, in a supercell of 48 atoms whose images lie 13.8 Å apart. There, at one mean-value k-point, away from Γ, VASP relaxed eleven defect structures with PBEsol, and then, with r²SCAN, the best at each charge that the defect held. A relaxation stops, often at its first step in the second functional, once it is predicted to gain under 4 meV more in the first or 8 meV in the second, and that gain is counted. One that runs out of steps may have up to 50 meV left. The size correction (after Kumagai and Oba) uses a static permittivity of 23 to 30 by axis, from our DFT code's perturbation theory with r²SCAN. That functional gives this crystal a direct gap of only 0.25 eV, so the permittivity is a rough one, from a coarse k-mesh that avoids the points of high symmetry. Of two sites it is on the one that is lowest at a charge of +1, by 0.73 eV in PBEsol. Its other charges were started only there, and on another site its levels may differ.", "Aligned by the mean electrostatic potential, HSE06's valence-band top lies 0.15 eV below r²SCAN's, and its conduction-band bottom 0.01 eV below r²SCAN's, whose gap is 0.22 eV with the supercell's settings. These values leave out spin–orbit coupling, which hardly changes the ground state's gap. Unless it is said below, a deep level stays put while those edges move, so its depth changes by that edge's shift.", "The level (+1/0) is shallow: no deeper state of its electron was found by a search that began in PBEsol, and a hydrogen-like model with a calculated band mass of 0.27 free-electron masses binds it by under 0.01 eV.", "At a charge of +1, it has 4 Sn at 3.19 to 3.23 Å and 5 Ba at 4.03 to 4.26 Å, where Ba had 4 Sn at 3.49 to 3.57 Å and 5 Ba at 4.13 to 4.24 Å.", "At a charge of −1 the extra electrons spread widely from each of the search's usual starting structures that settled in PBEsol, whose conduction band lies too low. So four distorted starting structures were relaxed again at a k-point where that band lies 0.12 eV higher. None gave a settled structure with those electrons localised in the gap. A DX centre isn't ruled out.", "With the Fermi level less than 0.13 eV above the valence-band top its energy is below zero, so it would form until it had pushed the Fermi level back.", "The remaining notes are on the crystal's structure and ground state.", "In r²SCAN, a gap as narrow as this crystal's is often half the real one, or less."], "on_the_method": {"known_error": "Twenty donors' levels were 0.15 eV from measured ones on average, but the seven deeper than 0.1 eV were 0.4 off and the worst 1.4; formation energies were 0.5 eV off for Schottky and Frenkel pairs, nearly all in halides, and a like calculation of neutral oxygen vacancies was 0.8 eV off."}}, "run_times": {"this_property": ["Our DFT code, r²SCAN single point, 2 runs (12 atoms): 11 s (24 k-points) and 22 s (90 k-points) on 4 vCPUs (AMD EPYC).", "Our DFT code, HSE06 single point with band energies, 2 runs (12 atoms, 45 k-points): 2.4 min (bands at 3 k-points) and 3.1 min (bands at 7 k-points) on 32 vCPUs (AMD EPYC).", "Our DFT code, r²SCAN single point with band energies (12 atoms, 54 k-points, bands at 4 k-points): 16 s on 4 vCPUs (AMD EPYC).", "Our DFT code, r²SCAN DFPT permittivity and Born charges with their ground state (12 atoms, 16 k-points): 3.3 min on 16 vCPUs (AMD EPYC).", "Our DFT code, r²SCAN DFPT Γ-point phonons with their ground state (12 atoms, 16 k-points): 5.2 min on 16 vCPUs (AMD EPYC).", "pydefect, finite-size charge corrections, 10 runs: 2 s each on 4 vCPUs (Intel Xeon), summing to 20 s.", "Its runs, timed or not, include those on the perfect crystal, and any on an element, but not those behind its hull of competing phases."]}}